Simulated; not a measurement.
{"formula": "C10H8Br2N2Zn", "space_group": "P-1", "property": "band gap", "method": {"name": "HSE06, without phonons or spin–orbit coupling, but for the values that name the coupling", "program": "dft", "known_error": ""}, "notes": ["HSE06's band edges were sought on its k-mesh, at points where the ground state's bands lie at or near their edges, and where its own levels pointed to a narrower gap. So a place that symmetry doesn't fix is usually taken from those bands, and is only rough.", "Coordinates of k are in the reciprocal axes of the conventional cell."], "values": {"band_gap_eV": 3.62, "gap_type": "indirect", "valence_top_at": "near k = (0, 0.33, 0.33)", "conduction_bottom_at": "zone-boundary point k = (0.5, 0, −0.5)", "least_direct_gap_eV": 3.67, "least_direct_gap_at": "zone-boundary point k = (0, 0, 0.5)", "band_gap_with_spin_orbit_eV": 3.54}, "structure": {"cell": {"a": 7.838, "b": 8.866, "c": 9.177, "alpha": 116.08, "beta": 99.03, "gamma": 96.5}, "sites": [["N", "2i", 0.2007, 0.0293, 0.2375], ["N", "2i", 0.2745, 0.8025, 0.9624], ["H", "2i", 0.1008, 0.3756, 0.5286], ["H", "2i", 0.1356, 0.4796, 0.3162], ["H", "2i", 0.1468, 0.0841, 0.4665], ["H", "2i", 0.2072, 0.2863, 0.0554], ["H", "2i", 0.2806, 0.116, 0.8484], ["H", "2i", 0.3416, 0.568, 0.8386], ["H", "2i", 0.3691, 0.8974, 0.6084], ["H", "2i", 0.406, 0.6194, 0.6044], ["Zn", "2i", 0.2248, 0.7796, 0.1651], ["C", "2i", 0.1338, 0.2964, 0.4121], ["C", "2i", 0.1527, 0.3526, 0.2953], ["C", "2i", 0.1594, 0.1332, 0.3785], ["C", "2i", 0.1938, 0.2437, 0.1477], ["C", "2i", 0.2159, 0.0811, 0.1216], ["C", "2i", 0.2608, 0.956, 0.9698], ["C", "2i", 0.2926, 0.9932, 0.8429], ["C", "2i", 0.3269, 0.6864, 0.8348], ["C", "2i", 0.3423, 0.8707, 0.7082], ["C", "2i", 0.3621, 0.7158, 0.705], ["Br", "2i", 0.0472, 0.329, 0.7999], ["Br", "2i", 0.4686, 0.71, 0.2884]], "relaxed_in": "r²SCAN+rVV10", "starting_structure": "a measured one from the Crystallography Open Database"}, "ground_state": {"method": "r²SCAN+rVV10", "program": "dft", "energy_above_hull_meV_per_atom": 195, "band_gap_eV": 2.79, "magnetic_order": "none"}, "notes_on_the_results": {"notes": ["The gap with spin–orbit coupling is HSE06's, less the 0.08 eV that the coupling takes from the gap in r²SCAN on this structure.", "The remaining notes are on the crystal's structure and ground state.", "Its volume ends 6% smaller than in the measured structure from which it began. The calculation leaves out thermal and zero-point expansion."]}, "run_times": {"this_property": ["HSE06 single point with band energies (46 atoms, 3×3×3 k-mesh, bands at 7 k-points): 46 s on 32 vCPUs (Intel Xeon).", "r²SCAN single point, 2 runs (46 atoms): 9 s (80 k-points) and 14 s (3×3×3 k-mesh) on 16 vCPUs.", "r²SCAN single point with band energies, 3 runs (46 atoms, 3×3×3 k-mesh): from 8 s (bands at 51 k-points) to 54 s (bands at 107 k-points) on 16 vCPUs, summing to 74 s.", "r²SCAN+SOC single point with band energies (46 atoms, 3×3×3 k-mesh, with a search for the band edges over many further k-points): 32 s on 16 vCPUs (Intel Xeon).", "Together these used 59 vCPU-minutes.", "Of these, the runs added for a study of the band edges with spin–orbit coupling (methods run: r²SCAN, r²SCAN+SOC) used 34 vCPU-minutes.", "A calculation may also rest on runs that weren't added for it."]}}